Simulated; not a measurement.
{"series": "Permittivity and gap: anatase TiO₂ with 1 Zn for Ti in 8 formula units, made neutral, in the lowest arrangement found, stress-free", "what_changes": "what makes it neutral", "about": "These values are gathered from the members' own records, and the series may have further members that aren't given here. A pair of members is compared in the methods that have both. The methods disagree on it if two put it in opposite orders, each by more than any stated margin, and it's otherwise too close to tell if one is within that margin. Signs are counted likewise. A percentage is null where the mean size is within the margin. Agreement between methods doesn't show that they're right.", "quantities": [{"quantity": "1000 over the mean static permittivity", "methods_and_checks": ["DFT in VASP at 0 K, in small ordered cells, from structures that the learned potential PET-MAD proposed. Each functional has its own relaxations. A ferroelectric cell's permittivity is that of one frozen domain. So a dopant or strain that makes it more polar can lower it here, and yet raise it at room temperature, by bringing the Curie point nearer. No such permittivity has a check against measurements. Of the checks against measurements that bear on such cells, r²SCAN+rVV10 passed 1 and missed 3, as the members' records say. It missed the check of changes with doping and alloying. A doped cell is one arrangement in one shape of cell, either of which can decide the sign of a change."], "members": [{"member": "1 O vacancy", "note": "Its own record lists a doubt.", "r²SCAN+rVV10": 26.5, "PBEsol": 24.4, "LDA": 25.2}, {"member": "1 W for Ti", "note": "As the cell repeats, its added Zn and W atoms form endless sheets of sites under 4 Å apart.", "r²SCAN+rVV10": 24.6, "PBEsol": 22.9, "LDA": 27.3}, {"member": "1 interstitial Zn", "note": "As the cell repeats, its added Zn atoms form endless rows of sites under 4 Å apart. By formal charges, its ions' shifts give a polarisation in µC/cm² of 9.2 in r²SCAN+rVV10, 9.6 in PBEsol and 9.6 in the LDA. Its own record lists a doubt.", "r²SCAN+rVV10": 23.7, "PBEsol": 22.0, "LDA": 23.1}, {"member": "2 F for O", "r²SCAN+rVV10": 21.8, "PBEsol": 20.0, "LDA": 25.0}, {"member": "2 Sb for Ti", "note": "By formal charges, its ions' shifts give a polarisation in µC/cm² of 1.8 in r²SCAN+rVV10, 1.8 in PBEsol and 1.8 in the LDA.", "r²SCAN+rVV10": 37.8, "PBEsol": 35.1, "LDA": 40.5}, {"member": "2 Ta for Ti", "note": "As the cell repeats, its added Ta and Zn atoms form endless sheets of sites under 4 Å apart. By formal charges, its ions' shifts give a polarisation in µC/cm² of 2.1 in r²SCAN+rVV10, 2.2 in PBEsol and 2.1 in the LDA. Its own record lists a doubt.", "r²SCAN+rVV10": 18.6, "PBEsol": 14.8, "LDA": 22.8}, {"member": "2 interstitial H", "note": "By formal charges, its ions' shifts give a polarisation in µC/cm² of 2.6 in r²SCAN+rVV10, 2.7 in PBEsol and 3.4 in the LDA. Its own record lists a doubt.", "r²SCAN+rVV10": 18.1, "PBEsol": 18.7, "LDA": 25.7}], "agreement": {"margin": 0.5, "all methods": {"on_each_member's_sign": {"agree": 7, "disagree": 0}, "on_each_pair's_order": {"agree": 13, "disagree": 4, "too_close_to_tell": 4}}, "PBEsol against r²SCAN+rVV10": {"on_each_member's_sign": {"agree": 7, "disagree": 0}, "on_each_pair's_order": {"agree": 20, "disagree": 0, "too_close_to_tell": 1}, "mean_difference": -1.89, "mean_absolute_difference_as_percent_of_the_mean_size": 8.4, "mean_absolute_difference_in_changes_between_members_as_percent_of_their_mean_size": 20.1}, "LDA against r²SCAN+rVV10": {"on_each_member's_sign": {"agree": 7, "disagree": 0}, "on_each_pair's_order": {"agree": 13, "disagree": 4, "too_close_to_tell": 4}, "mean_difference": 2.64, "mean_absolute_difference_as_percent_of_the_mean_size": 13.0, "mean_absolute_difference_in_changes_between_members_as_percent_of_their_mean_size": 47.4}}}, {"quantity": "the permittivity between fields of ±1 MV/cm along the most polarisable axis", "methods_and_checks": ["DFT in VASP at 0 K, in small ordered cells, from structures that the learned potential PET-MAD proposed. Each functional has its own relaxations. Of the checks against measurements that bear on such cells, r²SCAN+rVV10 passed none and missed 1, as the members' records say. A doped cell is one arrangement in one shape of cell, either of which can decide the sign of a change."], "members": [{"member": "1 O vacancy", "note": "The field switches it in PBEsol. Its own record lists a doubt.", "r²SCAN+rVV10": 70.6, "PBEsol": 90.4, "LDA": 56.2}, {"member": "1 W for Ti", "note": "As the cell repeats, its added Zn and W atoms form endless sheets of sites under 4 Å apart.", "r²SCAN+rVV10": 49.0, "PBEsol": 52.8, "LDA": 43.6}, {"member": "1 interstitial Zn", "note": "As the cell repeats, its added Zn atoms form endless rows of sites under 4 Å apart. Its own record lists a doubt.", "r²SCAN+rVV10": 49.2, "PBEsol": 54.1, "LDA": 50.3}, {"member": "2 F for O", "r²SCAN+rVV10": 55.6, "PBEsol": 60.0, "LDA": 47.0}, {"member": "2 Sb for Ti", "r²SCAN+rVV10": 30.2, "PBEsol": 32.5, "LDA": 27.5}, {"member": "2 Ta for Ti", "note": "As the cell repeats, its added Ta and Zn atoms form endless sheets of sites under 4 Å apart. Its own record lists a doubt.", "r²SCAN+rVV10": 64.4, "PBEsol": 73.7, "LDA": 54.9}, {"member": "2 interstitial H", "note": "Its own record lists a doubt.", "r²SCAN+rVV10": 66.2, "PBEsol": 64.4, "LDA": 47.3}], "agreement": {"margin": 1.7, "all methods": {"on_each_member's_sign": {"agree": 7, "disagree": 0}, "on_each_pair's_order": {"agree": 15, "disagree": 3, "too_close_to_tell": 3}}, "PBEsol against r²SCAN+rVV10": {"on_each_member's_sign": {"agree": 7, "disagree": 0}, "on_each_pair's_order": {"agree": 19, "disagree": 1, "too_close_to_tell": 1}, "mean_difference": 6.1, "mean_absolute_difference_as_percent_of_the_mean_size": 12.0, "mean_absolute_difference_in_changes_between_members_as_percent_of_their_mean_size": 46.8}, "LDA against r²SCAN+rVV10": {"on_each_member's_sign": {"agree": 7, "disagree": 0}, "on_each_pair's_order": {"agree": 15, "disagree": 3, "too_close_to_tell": 3}, "mean_difference": -8.34, "mean_absolute_difference_as_percent_of_the_mean_size": 15.7, "mean_absolute_difference_in_changes_between_members_as_percent_of_their_mean_size": 51.2}}}, {"quantity": "the gap, in eV", "methods_and_checks": ["DFT in VASP at 0 K, in small ordered cells, from structures that the learned potential PET-MAD proposed. Each functional has its own relaxations, but for the hybrids and any G₀W₀, which are on the r²SCAN+rVV10 structures. Of the checks against measurements that bear on such cells, HSE06 passed 1 and missed none, as the members' records say. A doped cell is one arrangement in one shape of cell, either of which can decide the sign of a change."], "members": [{"member": "1 O vacancy", "note": "Its own record lists a doubt.", "r²SCAN+rVV10": 2.72, "PBEsol": 2.35, "LDA": 2.27, "HSE06": 3.91, "dielectric-dependent hybrid": 3.96}, {"member": "1 W for Ti", "note": "As the cell repeats, its added Zn and W atoms form endless sheets of sites under 4 Å apart.", "r²SCAN+rVV10": 2.56, "PBEsol": 2.17, "LDA": 2.16, "HSE06": 3.7, "dielectric-dependent hybrid": 3.59}, {"member": "1 interstitial Zn", "note": "As the cell repeats, its added Zn atoms form endless rows of sites under 4 Å apart. Its own record lists a doubt.", "r²SCAN+rVV10": 2.44, "PBEsol": 2.07, "LDA": 1.94, "HSE06": 3.6, "dielectric-dependent hybrid": 3.53}, {"member": "2 F for O", "r²SCAN+rVV10": 2.42, "PBEsol": 2.04, "LDA": 1.99, "HSE06": 3.61, "dielectric-dependent hybrid": 3.6}, {"member": "2 Sb for Ti", "r²SCAN+rVV10": 2.59, "PBEsol": 2.22, "LDA": 2.18, "HSE06": 3.83, "dielectric-dependent hybrid": 3.91}, {"member": "2 Ta for Ti", "note": "As the cell repeats, its added Ta and Zn atoms form endless sheets of sites under 4 Å apart. Its own record lists a doubt.", "r²SCAN+rVV10": 2.48, "PBEsol": 2.09, "LDA": 2.03, "HSE06": 3.64, "dielectric-dependent hybrid": 3.64}, {"member": "2 interstitial H", "note": "Its own record lists a doubt.", "r²SCAN+rVV10": 2.43, "PBEsol": 2.07, "LDA": 2.02, "HSE06": 3.57, "dielectric-dependent hybrid": 3.49}], "agreement": {"margin": 0.02, "all methods": {"on_each_member's_sign": {"agree": 7, "disagree": 0}, "on_each_pair's_order": {"agree": 13, "disagree": 4, "too_close_to_tell": 4}}, "PBEsol against r²SCAN+rVV10": {"on_each_member's_sign": {"agree": 7, "disagree": 0}, "on_each_pair's_order": {"agree": 16, "disagree": 0, "too_close_to_tell": 5}, "mean_difference": -0.376, "mean_absolute_difference_as_percent_of_the_mean_size": 14.9, "mean_absolute_difference_in_changes_between_members_as_percent_of_their_mean_size": 10.4}, "LDA against r²SCAN+rVV10": {"on_each_member's_sign": {"agree": 7, "disagree": 0}, "on_each_pair's_order": {"agree": 16, "disagree": 0, "too_close_to_tell": 5}, "mean_difference": -0.436, "mean_absolute_difference_as_percent_of_the_mean_size": 17.3, "mean_absolute_difference_in_changes_between_members_as_percent_of_their_mean_size": 31.3}, "HSE06 against r²SCAN+rVV10": {"on_each_member's_sign": {"agree": 7, "disagree": 0}, "on_each_pair's_order": {"agree": 18, "disagree": 0, "too_close_to_tell": 3}, "mean_difference": 1.17, "mean_absolute_difference_as_percent_of_the_mean_size": 46.6, "mean_absolute_difference_in_changes_between_members_as_percent_of_their_mean_size": 32.1}, "dielectric-dependent hybrid against r²SCAN+rVV10": {"on_each_member's_sign": {"agree": 7, "disagree": 0}, "on_each_pair's_order": {"agree": 16, "disagree": 1, "too_close_to_tell": 4}, "mean_difference": 1.15, "mean_absolute_difference_as_percent_of_the_mean_size": 45.8, "mean_absolute_difference_in_changes_between_members_as_percent_of_their_mean_size": 98.5}}}]}